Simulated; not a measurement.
{"formula": "MgZnSe2", "space_group": "Pna2_1", "property": "electric field gradients and quadrupole couplings", "method": {"name": "r²SCAN+rVV10", "program": "dft", "known_error": "In our tests on 74 crystals, 83 quadrupole couplings of various elements lay typically 10% from the measured ones, and within 25% four times in five, though small ones can be far off."}, "notes": ["The gradients are for atoms at rest. Vzz is the tensor's principal value of largest size. A coupling is the size of eQVzz/h, for the isotope's tabulated quadrupole moment Q (Stone, IAEA, INDC(NDS)-0833, 2021). A site's number counts its element's sites in the structure's order.", "The remaining notes are on the crystal's structure and ground state.", "The gap in r²SCAN+rVV10 is typically 20 to 30% too narrow, by our tests."], "caution": "Some of these results are doubtful; see the notes after them.", "structure": {"cell": {"a": 7.081, "b": 8.201, "c": 6.677}, "sites": [["Mg", "4a", 0.0867, 0.1235, 0], ["Zn", "4a", 0.0802, 0.6258, 0.0021], ["Se", "4a", 0.0743, 0.6182, 0.3691], ["Se", "4a", 0.0912, 0.1324, 0.3847]], "relaxed_in": "r²SCAN+rVV10", "starting_structure": "a calculated one from the Alexandria database"}, "values": {"sites": {"Mg": {"Vzz_1e21_V_per_m2": 0.115, "asymmetry": 0.76, "isotope": "25Mg", "quadrupole_coupling_size_MHz": 0.554, "highest_NQR_line_MHz": 0.152}, "Zn": {"Vzz_1e21_V_per_m2": 0.125, "asymmetry": 0.43, "Vzz_axis": "at 48° to its shortest bond (to Se)", "isotope": "67Zn", "quadrupole_coupling_size_MHz": 0.37, "highest_NQR_line_MHz": 0.107}, "Se1": {"Vzz_1e21_V_per_m2": -7.63, "asymmetry": 1.0}, "Se2": {"Vzz_1e21_V_per_m2": -7.18, "asymmetry": 1.0}}}, "ground_state": {"method": "r²SCAN+rVV10", "program": "dft", "energy_above_hull_meV_per_atom": 24, "magnetic_order": "none"}, "notes_on_the_results": {"notes": ["Where the asymmetry is near 1, Vzz's sign and axis say little."]}, "run_times": {"this_property": ["r²SCAN+rVV10 single point with electric field gradients (16 atoms, 96 k-points): 36 s on 4 vCPUs (AMD EPYC)."]}}